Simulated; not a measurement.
{"formula": "Ba4AuSe3", "space_group": "Pmmm", "property": "magnetic ground state among collinear orders", "method": {"name": "r²SCAN+rVV10", "program": "dft", "known_error": "On metals with no moment on V to Ni or in an f shell in our tests, it told rightly whether a magnet has a net moment or is an antiferromagnet in 4 of 7, gave moments to 7 of 18 that have no magnetic order, and made weak magnets' moments several times too large. Its competing phases and elements may have used any of our builds. Put on one zero, their energies agreed within 0.13 meV per atom in nine of ten, but about one magnetic run in fifty ended in another state."}, "notes": ["The moments are spins alone, and a site's is that within a sphere whose radius is about 0.4 of its atom's shortest bond.", "A label such as Ba1 counts that element's sites, in the structure's order.", "The values with spin–orbit coupling rest on a further run, with no atom moved and the spins started along c. All the others leave it out.", "The polarisation is averaged over about 0.1 eV."], "caution": "Some of these results are doubtful; see the notes after them.", "structure": {"cell": {"a": 4.636, "b": 6.592, "c": 9.468}, "sites": [["Ba", "1a", 0, 0, 0], ["Ba", "1c", 0, 0, 0.5], ["Ba", "2t", 0.5, 0.5, 0.2556], ["Au", "1e", 0, 0.5, 0], ["Se", "1g", 0, 0.5, 0.5], ["Se", "2s", 0.5, 0, 0.2515]], "relaxed_in": "r²SCAN+rVV10", "starting_structure": "a calculated one from the Open Quantum Materials Database"}, "values": {"magnetic_order": "ferromagnetic", "kind_of_order_is_decided_in_this_method": false, "net_moment_μB_per_formula_unit": 0.41, "magnetisation_T": 0.016, "site_moments_μB": {"Ba1": 0.04, "Au": 0.05}, "spin_polarisation_at_fermi_level_percent": 15, "with_spin_orbit": {"net_spin_moment_μB_per_formula_unit": 0.26}, "without_it_on_the_same_k_points": {"net_spin_moment_μB_per_formula_unit": 0.71}, "list_of_orders": [{"order": "parallel spins", "energy_meV_per_magnetic_atom": 0}, {"order": "no moments", "energy_meV_per_magnetic_atom": 10.4}]}, "ground_state": {"method": "r²SCAN+rVV10", "program": "dft", "energy_above_hull_meV_per_atom": 83}, "notes_on_the_results": {"notes": ["By their coarse meshes of k-points, the list's energies can be several meV off.", "The magnetic order is undecided, since no order with opposed spins was tried. The values are for parallel spins. DFT often gives a metal weak moments that the real one lacks, so this one's may not be real.", "This is the lowest state found from two collinear starts. The list's distances and energies, per Au, are from rougher runs with fewer k-points, on the structure relaxed from parallel spins. With the two compared states relaxed and with the full k-points, the best other state lies 4.9 meV per Au higher. Most of the moment lies outside the spheres of the atoms that count as magnetic, so these energies aren't couplings between those atoms' spins.", "It isn't a half-metal: the minority spin has a gap of 2.22 eV, but the Fermi level lies 0.29 eV above it.", "Its states at the Fermi level have no value with spin–orbit coupling, since the ground state and the further runs with it and without it don't all have the same net moment, which may or may not be the coupling's doing."]}}